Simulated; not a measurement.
{"formula": "BaLaMg10", "space_group": "Pmmm", "property": "optical response and colour of a metal", "method": {"name": "r²SCAN", "program": "dft", "known_error": "In our tests on 21 metals, its reflectance near 633 nm missed the measured one by 4 percentage points in the median, but by 19 to 28 in copper, TiN and AuAl₂, and in an earlier test by 38 in VN."}, "notes": ["The spectrum is that of independent particles, without local fields or spin–orbit coupling. The free electrons' damping isn't calculated, but taken as 0.1 eV. The transitions between bands are smeared by 0.1 eV, and their lifetimes, which would smooth peaks and dips, are left out.", "A reflectance is a flat surface's at normal incidence, and the colour is that of its mirror reflection in daylight. They and ε are means over polarisations. The film is free-standing and has that mean ε, and the sunlight is AM1.5G. The sphere is far smaller than the wavelength, and a value for a range is a mean over photon energy. The dip is the lowest clear local minimum from 390 to 750 nm, and its place is only rough.", "r²SCAN misplaces the f levels of La, so the transitions from or to them are unreliable.", "The lowest plasmon is taken as the first energy at which ε₁ rises through zero with an ε₂ under 2, or under 5 if that zero is sharp. The strongest peak of energy loss can lie far higher. Over 8 eV ε₁ often grazes zero, so the plasmon can be many eV wide, and another zero could have counted. Its energy hasn't been tested against measurement."], "structure": {"cell": {"a": 5.008, "b": 6.189, "c": 10.722}, "sites": [["Ba", "1a", 0, 0, 0], ["La", "1g", 0, 0.5, 0.5], ["Mg", "1d", 0.5, 0, 0.5], ["Mg", "1f", 0.5, 0.5, 0], ["Mg", "2q", 0, 0, 0.3398], ["Mg", "2r", 0, 0.5, 0.1751], ["Mg", "4v", 0.5, 0.2567, 0.2606]], "relaxed_in": "r²SCAN", "starting_structure": "a calculated one from the Alexandria database"}, "values": {"unscreened_plasma_energy_of_free_electrons_eV": 3.46, "least_unscreened_plasma_energy_over_polarisations_eV": 2.96, "polarisation_of_plasmon_and_onset": "along a", "lowest_plasmon_eV": 9.98, "interband_onset_eV": null, "reflectance_percent": {"450 nm": 68, "550 nm": 66, "633 nm": 68, "650 nm": 69}, "permittivity_at_633_nm": {"ε1": -12, "ε2": 17}, "dip_in_reflectance": {"wavelength_nm": 570, "reflectance_percent": 65}, "interband_ε2": {"0.5 eV": 65, "0.75 eV": 44, "1 eV": 40, "1.25 eV": 34, "1.5 eV": 34, "2 eV": 17, "3 eV": 7.7, "5 eV": 1.8}, "plasmonic_quality_−ε1/ε2_at_633_nm": 0.71, "colour_CIELAB": {"L*": 85, "a*": 1, "b*": -2, "C*": 2}, "sunlight_absorbed_by_an_opaque_piece_percent": 31, "daylight_through_a_10_nm_film_percent": 24, "width_of_hyperbolic_range_eV": 0.0, "absorption_of_a_small_sphere_in_water_um2_per_um3": {"400 to 700 nm": 16, "700 to 1350 nm": 4.0}, "mean_interband_ε2_from_800_to_2500_nm": 41}, "ground_state": {"method": "r²SCAN", "program": "dft", "energy_above_hull_meV_per_atom": 21, "magnetic_order": "none"}, "notes_on_the_results": {"notes": ["The free electrons' plasma energy is 3.46 eV (4.2 along a, 3.0 along b and 3.0 along c). The plasmon is given for light polarised along a, where the crystal conducts best. With the transitions between bands, the lowest plasmon lies at 9.98 eV, where that polarisation's ε₁ rises through zero and ε₂, with the free electrons' part, is 0.13.", "For light polarised along a, the ε₂ of the transitions between bands is already over 1 at 0.3 eV, the lowest energy that is looked at, so no onset is given. A clear window, in which it stays under 1 just above the plasmon, is looked for only where the plasmon lies under 5 eV.", "At 633 nm, depending on the polarisation, it reflects 70% along a, 66% along b and 68% along c, a contrast of 4 points.", "The absorption of a small sphere of it in water has no strong, clear peak between 0.5 and 5 eV, but rises to 301 μm² per μm³ by 5 eV. The sphere's plasmon needs ε₁ near −3.5 and a small ε₂."]}, "run_times": {"this_property": ["r²SCAN single point with independent-particle optics (12 atoms, 180 k-points, 108 empty bands): 43 min on 4 vCPUs (AMD EPYC)."]}}